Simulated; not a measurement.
{"formula": "Nb6RuIn", "space_group": "Pm-3", "property": "orbital make-up of the electronic states", "method": {"name": "r²SCAN, with Löwdin's projections of the states", "program": "our DFT code", "known_error": "In our tests on 61 crystals, our DFT code and VASP agreed within 0.05 eV on a centre and 1 point on a share nine times in ten, but another choice of orbitals often changes a share by 10 to 60% of itself, and typically moves a centre by 0.1 eV, or by 0.3 for an early metal's d and 0.7 for a metal's p."}, "notes": ["Our DFT code projects the states on free atoms' orbitals, made orthogonal by Löwdin's method, and our own script averages over energy, so counts and shares are approximate.", "A shell's centre is the mean energy of the middle 80% of its filled states, over all its element's atoms, and its marks are the means around their 10% and 90% points. Its count includes its share of the bonds, so a formally empty shell has one too.", "Energies are from the Fermi level, and states are counted down to −12 eV, or −17 for Nb 4d, In 5s and In 5p. A shell may have gaps between its marks, so its centre is a mean and needn't be a level. Weight in a distant band can pull a mark far out, and the centre too.", "Densities of states are of both spins, and are converged to about 5%, except beside narrow peaks and in dips. Those at the Fermi level are averaged over about 0.1 eV, so beside a steep edge they take in its tail.", "The rest of the states lies in shells that aren't named, such as most elements' outer s, or in no orbital, as between the atoms. Most metals' empty p shells aren't projected on, so their neighbours' counts and shares take in part of that weight.", "These states are calculated without spin–orbit coupling, which would split In 5p."], "values": {"filled_shells": {"Nb 4d": {"electrons_per_atom": 4.2, "centre_eV": -2.1, "lower_mark_eV": -4.0, "upper_mark_eV": -0.6}, "Ru 4d": {"electrons_per_atom": 7.2, "centre_eV": -2.66, "lower_mark_eV": -3.9, "upper_mark_eV": -1.2}, "In 5s": {"electrons_per_atom": 1.0, "centre_eV": -6.87, "lower_mark_eV": -7.6, "upper_mark_eV": -3.4}, "In 5p": {"electrons_per_atom": 2.3, "centre_eV": -2.91, "lower_mark_eV": -4.6, "upper_mark_eV": -1.2}}, "states_at_the_fermi_level_per_eV_per_atom": 0.72, "mean_states_per_eV_per_atom_in_ranges_from_the_fermi_level": {"−1.5 to 0 eV": 1.0, "−0.3 to 0 eV": 0.61, "0 to 0.3 eV": 0.74, "0 to 1.5 eV": 0.82}, "shares_at_the_fermi_level_percent": {"Nb 4d": 82, "Ru 4d": 6, "In 5p": 2, "the rest": 10}, "states_at_the_fermi_level_per_eV_per_atom_of_its_element": {"Nb 4d": 0.78, "Ru 4d": 0.32, "In 5s": 0.027, "In 5p": 0.12}}, "structure": {"cell": {"a": 5.218}, "sites": [["Nb", "6f", 0.241, 0, 0.5], ["Ru", "1a", 0, 0, 0], ["In", "1b", 0.5, 0.5, 0.5]], "relaxed_in": "r²SCAN", "starting_structure": "a calculated one, made by putting other elements into a structure from the Materials Project or the Crystallography Open Database and relaxing it with the learned potential PET-OMat"}, "ground_state": {"method": "r²SCAN", "program": "our DFT code", "energy_above_hull_meV_per_atom": 14, "magnetic_order": "none"}, "notes_on_the_results": {"notes": ["Within 1.5 eV of the Fermi level the density of states, per eV and atom and averaged over about 0.1 eV, is highest (1.49) at −1.40 eV. Within 1.5 eV of the Fermi level it is lowest (0.38) at the upper end of that range."]}, "run_times": {"this_property": ["Our DFT code, r²SCAN single point with density of states (8 atoms, 7×7×7 k-mesh, 13×13×13 k-mesh for the density of states): 39 s on 4 vCPUs (AMD EPYC)."]}}